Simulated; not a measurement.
{"title": "Dissociative adsorption, on bare GaN(10-10): ZnEt₂ dissociates at its bond to Et", "sort": "dissociative adsorption", "process": "Steps of this sort occur in chemical vapour and atomic layer deposition. These molecules and this surface are one of many combinations that were calculated for comparison, and need not be a working process.", "equation": "ZnEt₂ → ZnEt* + Et*", "notation": "A star marks what is bound to the surface. Et is ethyl.", "surface": "bare GaN(10-10)", "molecules": ["ZnEt₂, diethylzinc (DEZ)"], "series": [{"series": "on several surfaces: ZnEt₂ dissociates at its bond to Et", "what_changes": "the surface", "here": "bare GaN(10-10)"}], "method": {"slab": "The slab was cut from the bulk crystal, with 4 bilayers and a bare, relaxed back. The lowest 2 are held. The cell has r²SCAN+rVV10's own lattice constants. For this record DFT relaxed all but the 48 held atoms of the slab's 96 (Ga₄₈N₄₈), in a periodic cell of 10.85 by 10.35 Å at 118° (0.99 nm²) that is 27.5 Å high. Any DFT that went into making the slab beforehand, as for its lattice constants, was done in our DFT code, another plane-wave PAW code.", "dft": "Plane-wave PAW DFT in VASP 6.6.1, with a cutoff of 500 eV, the Γ point alone, Gaussian smearing of 0.01 eV and a dipole correction. Each gas is one molecule in a box, at the same cutoff. The PAW datasets are VASP's C_GW_new, Ga_d, H_GW, N_GW_new and Zn_GW, whose projectors are applied in real space on slabs. Structures were converged on r²SCAN+rVV10's own forces, to 0.03 eV/Å unless a doubt says otherwise, by our optimiser, in which a learned potential only chooses the next point. Each energy is then a single point from a fresh start, with its total moment held at a whole number. Where a closed shell on a slab had orbitals that polarise easily, or a narrow gap, a start with opposed moments was tried too, and a triplet if that won, if the gap was narrow or, in r²SCAN+rVV10, if one atom had filled and empty levels close together. A molecule with a small gap was tried at other total moments. Other methods began from r²SCAN+rVV10's moments, and on a slab kept an open shell's total. The lowest state is given, and that search can miss a lower one. The values in HSE06-D3(BJ), rev-vdW-DF2 and RPBE are such single points on r²SCAN+rVV10's structures, and not those methods' own minima or saddles. RPBE has no dispersion term, so can put a state that dispersion binds, as it does a large adsorbed molecule, far too high. Short launches in RPBE start each run, seed its spins, and print the charges of r²SCAN+rVV10's orbitals, which they then hold still. Their energies and forces, of which VASP can warn, aren't used.", "search": "Paths were searched with the potential PET-MAD (PET-MAD-S 1.6, learned from r²SCAN without spin), with D3(BJ) added. From 8 choices of reacting atoms it relaxed 224 poses with the bonds half made, tried to climb from 34 of them to saddles, and drove the bonds from 20 other starts, and found 18 paths, repeats included. The choices were of these sorts: with the molecule's Zn brought to an N atom bonded to three Ga, and its C to a Ga atom bonded to three N, across the bond between those; with the molecule's Zn brought to an N atom bonded to three Ga, and its C to a Ga atom bonded to three N; with the molecule's Zn brought to an N atom bonded to four Ga, and its C to a Ga atom bonded to three N, across the bond between those. A second learned potential made 175 further searches for saddles and relaxed 200 poses of the adsorbed gas. One of the lowest paths was then tried in DFT. A lower path, or another reaction altogether, may exist. Any barrier between the gas and the path's start wasn't searched for in DFT."}, "known_errors": ["This sort of step missed our check against measurements. Against 2 measured activation energies of water's and methanol's sticking on Si(001), with zero-point terms added, r²SCAN+rVV10 was off by 0.45 eV on average (123% of their mean size), and too low in each. On the same structures the error was 0.27 eV (74%) in HSE06-D3(BJ), 0.33 eV (92%) in rev-vdW-DF2, 0.15 eV (40%) in RPBE. An apparent activation energy of sticking is only a rough measure of the saddle's energy from the gas. No precursor was checked. These checks, and any counts of repeated searches, are from calculations in our DFT code, another code. On our DFT code's structures for 81 cases, VASP's barriers and energies differed from that code's by a mean 0.016 eV in r²SCAN+rVV10 (1.4% of their mean size), by 0.009 eV or less in HSE06-D3(BJ) and RPBE (under 1%), and by 0.031 eV in rev-vdW-DF2 (3%). In the 38 quickest of 64 cases that were repeated whole, r²SCAN+rVV10's values differed by a median 0.013 eV (1%). But three of those searches ended with another path or site, and had values up to fourfold, or 1.5 eV, apart.", "In 97 random steps of this kind, searched with one potential, a second search with twice the tries found a path more than 0.1 eV lower, or one with no barrier, in 16, where barriers averaged 0.9 eV. Three slower ones hadn't ended, and neither search can find a mechanism that wasn't among its routes.", "In our DFT code, a finer k-mesh moved barriers and reaction energies by under 0.01 eV on average (under 1%), and by 0.17 eV at most.", "Energies are electronic ones, extrapolated to no smearing, with no zero-point, thermal or entropy terms and no spin–orbit coupling. They hold for this slab and coverage, and the slab's size wasn't varied for this case."], "doubts": ["Some of these results are doubtful; see the notes after them."], "reacting_bonds": {"site_and_mechanism": "with the molecule's Zn brought to an N atom bonded to three Ga, and its C to a Ga atom bonded to three N, across the bond between those", "bonds_to_form": ["Zn97–N93", "C99–Ga87"], "bonds_to_break": ["Zn97–C99"], "bonds_free_to_break_or_stay": ["N93–Ga87"]}, "outcome": "No barrier was found along this path. DFT followed it downhill to the reacted state. It starts 0.45 eV below the reactants apart, with the gas's nearest atom 3.2 Å from one of the surface's. The gas can also stay whole, as the adsorbed complex, and the barrier from that is unknown.", "values": [{"quantity": "barrier from the path's start to its end", "definition": "No saddle was found, in r²SCAN+rVV10. The other methods didn't test that.", "eV": {"r²SCAN+rVV10": 0.0}}, {"quantity": "adsorption energy", "definition": "The energy of the adsorbed complex less that of the reactants apart. It's negative where the gas binds, before it reacts. Only places near the reacting sites were searched.", "eV": {"r²SCAN+rVV10": -1.66, "HSE06-D3(BJ)": -1.75, "rev-vdW-DF2": -1.24, "RPBE": -0.02}, "agreement": "The slab's 3 methods with dispersion agree on the sign, and span 0.51 eV, or 31% of r²SCAN+rVV10's value."}, {"quantity": "reaction energy", "definition": "The energy of the path's end less that of the reactants apart. It's negative where the step releases energy. The product is the minimum in which this path ends, and may not be the lowest.", "eV": {"r²SCAN+rVV10": -2.8, "HSE06-D3(BJ)": -2.88, "rev-vdW-DF2": -2.47, "RPBE": -1.38}, "agreement": "The slab's 3 methods with dispersion agree on the sign, and span 0.41 eV, or 15% of r²SCAN+rVV10's value. RPBE, without dispersion, has the same sign as r²SCAN+rVV10."}, {"quantity": "reaction energy to the lowest product found", "definition": "The same equation's energy, to the lowest product of a separate search over sites and conformers, which a learned potential proposed and DFT relaxed. No path to that product was calculated. This case's series take this value. Its route or site, before it relaxed: with the molecule's Zn brought to an N atom bonded to three Ga, and its C to a Ga atom bonded to three N, across the bond between those. In it Ga87 is bonded to N93, N83, C106 and N81; N93 is bonded to Zn97, Ga78, Ga76 and Ga87; Zn97 is bonded to N93 and C99; C106 is bonded to H111, H110, C105 and Ga87. It's the lower of the two in r²SCAN+rVV10, but in RPBE the product of the plain reaction energy lies lower.", "eV": {"r²SCAN+rVV10": -2.89, "HSE06-D3(BJ)": -2.96, "rev-vdW-DF2": -2.52, "RPBE": -1.25}, "agreement": "The slab's 3 methods with dispersion agree on the sign, and span 0.44 eV, or 15% of r²SCAN+rVV10's value. RPBE, without dispersion, has the same sign as r²SCAN+rVV10."}], "notes": ["HSE06-D3(BJ)'s exact exchange is on VASP's coarser grid (PRECFOCK = Fast). "], "states": {"about": "All of these are r²SCAN+rVV10's, unless a key names another method. An atom's number is its place in the cell, and a bonded neighbour is any atom within about 1.3 times the sum of the covalent radii, which at a saddle can be a mere contact. Energies count from the surface before the step, with any arriving gas far away. A slab's gap and edges are those of the whole thin slab at its k-points, surface states and underside included, so they aren't the material's own. Where a molecule has no bound empty level, its LUMO is a state of its box. The dipole is the whole cell's, and is positive where its positive end is on top. Bader's charges are from VASP's smooth valence density, in basins that critic2 found, and in tests lay up to 0.23 e from those of our DFT code (about 6% of Si's, and 10% of H's). ", "in_order": [{"state": "the surface before the step", "is": "a minimum", "lengths_Å": {"N93–Ga87": 1.81}, "bonded_neighbours_Å": {"Ga87": "N93 1.81, N83 1.90, N81 1.90", "N93": "Ga87 1.81, Ga76 1.89, Ga78 1.89"}, "bader_charges_e": {"Ga87": 1.5, "N93": -1.53}, "gap_eV": {"r²SCAN+rVV10": 1.91, "HSE06-D3(BJ)": 2.82}, "band_edges_from_the_vacuum_eV": {"r²SCAN+rVV10": {"highest_filled": -5.87, "lowest_empty": -3.95}, "HSE06-D3(BJ)": {"highest_filled": -6.3, "lowest_empty": -3.49}}, "dipole_e_Å": -0.01}, {"state": "the arriving gas", "is": "a molecule of ZnC₄H₁₀", "lengths_Å": {"Zn97–C99": 1.93}, "bonded_neighbours_Å": {"Zn97": "C99 1.93, C106 1.93", "C99": "H103 1.10, H104 1.10, C98 1.53, Zn97 1.93"}, "bader_charges_e": {"Zn97": 0.74, "C99": -0.27}, "homo_lumo_gap_eV": {"r²SCAN+rVV10": 5.14, "HSE06-D3(BJ)": 5.56}}, {"state": "the adsorbed complex", "is": "a minimum off the path, the lowest that was found with the gas whole, which may lie at another site", "energy_eV": -1.66, "lengths_Å": {"Zn97–C99": 2.0, "Zn97–N93": 2.12, "C99–Ga88": 2.43}, "bonded_neighbours_Å": {"Ga88": "N94 1.83, N82 1.95, N84 1.95, C99 2.43", "N93": "Ga87 1.86, Ga76 1.93, Ga78 1.93, Zn97 2.12", "Zn97": "C106 1.96, C99 2.00, N93 2.12", "C99": "H103 1.11, H104 1.11, C98 1.52, Zn97 2.00, Ga88 2.43"}, "bader_charges_e": {"Ga88": 1.55, "N93": -1.57, "Zn97": 0.87, "C99": -0.26, "sum over the atoms from the gas": 0.04}, "gap_eV": {"r²SCAN+rVV10": 1.83, "HSE06-D3(BJ)": 2.71}, "dipole_e_Å": 0.13, "other_bonds_since_the_reactants": "Ga88–C99 formed"}, {"state": "the path's start", "is": "no minimum, but the point from which DFT's free relaxation began, as the potential's search placed it", "energy_eV": -0.45, "lengths_Å": {"Zn97–N93": 3.48, "C99–Ga87": 3.76, "Zn97–C99": 1.94, "N93–Ga87": 1.82}}, {"state": "the path's end", "is": "a minimum", "energy_eV": -2.8, "lengths_Å": {"Zn97–N93": 1.86, "C99–Ga87": 1.98, "Zn97–C99": 3.12, "N93–Ga87": 1.98}, "bonded_neighbours_Å": {"Ga87": "N81 1.97, N83 1.98, N93 1.98, C99 1.98", "N93": "Zn97 1.86, Ga76 1.92, Ga78 1.92, Ga87 1.98", "Zn97": "N93 1.86, C106 1.91", "C99": "H104 1.09, H103 1.10, C98 1.53, Ga87 1.98"}, "bader_charges_e": {"Ga87": 1.5, "N93": -1.58, "Zn97": 0.85, "C99": -0.35, "sum over the atoms from the gas": 0.15}, "gap_eV": {"r²SCAN+rVV10": 1.97, "HSE06-D3(BJ)": 2.87}, "dipole_e_Å": 0.21}]}, "structures": {"about": "Positions in Å of the reacting groups and the atoms that hold them, with the vacuum along +z. The slab is periodic in its plane, so two bonded atoms may be printed a cell apart. The minima and saddles are r²SCAN+rVV10's.", "the path's start": "Ga76 2.80 1.50 14.35; Ga78 5.59 3.01 14.36; N81 4.34 -1.33 14.26; N83 7.13 0.18 14.26; Ga87 5.35 0.13 14.92; N93 4.49 1.72 15.19; Zn97 4.88 1.25 18.62; C98 5.69 -1.14 19.99; C99 5.27 -0.65 18.59; H100 5.88 -2.22 20.02; H101 6.60 -0.65 20.34; H102 4.91 -0.94 20.74; H103 4.38 -1.21 18.26; H104 6.07 -0.92 17.87; C105 5.22 3.61 20.28; C106 4.53 3.11 19.00; H107 6.31 3.54 20.20; H108 4.98 4.65 20.50; H109 4.93 3.02 21.15; H110 3.44 3.25 19.09; H111 4.84 3.71 18.14", "the path's end": "Ga76 2.79 1.48 14.27; Ga78 5.61 3.02 14.27; N81 4.34 -1.30 14.25; N83 7.10 0.20 14.24; Ga87 5.44 -0.02 15.28; N93 4.50 1.71 15.14; Zn97 4.22 2.23 16.90; C98 7.13 0.23 17.63; C99 5.82 -0.43 17.19; H100 7.35 0.06 18.69; H101 7.98 -0.18 17.07; H102 7.11 1.32 17.50; H103 4.99 -0.10 17.83; H104 5.89 -1.52 17.30; C105 5.01 2.60 19.66; C106 3.86 2.85 18.67; H107 5.93 3.10 19.35; H108 4.76 2.96 20.66; H109 5.24 1.54 19.75; H110 2.95 2.36 19.01; H111 3.63 3.92 18.63"}, "notes_on_the_results": {"doubts": ["In the adsorbed complex the molecule comes within 2.5 Å of its periodic image, so the values are those of a crowded layer."]}, "run_times": ["search for the step's paths with the learned potential PET-MAD and D3(BJ) (111 atoms): 3,284 s on 16 vCPUs (AMD EPYC).", "first guesses at the step's saddles with the learned potential PET-MAD and D3(BJ) (111 atoms): 283 s on 16 vCPUs (Intel Xeon).", "searches for saddles and their ends with a learned potential, and not DFT, 3 runs (111 atoms): 53 to 198 s each on one shared H100.", "turning groups about their bonds, with no energies: 4 s on 4 vCPUs (AMD EPYC).", "relaxations with a learned potential, and not DFT, 2 runs (111 atoms): 45 to 60 s each on one shared H100.", "checks of the proposed structures with the learned potential PET-MAD and D3(BJ), 2 runs (111 atoms): 24 to 121 s each on 8 vCPUs (AMD EPYC).", "r²SCAN+rVV10 relaxation in VASP, with the learned potential PET-MAD choosing the steps, 8 runs (96 to 111 atoms): 420 to 3,306 s each on 32 vCPUs (AMD EPYC, Intel Xeon).", "r²SCAN+rVV10 single point in VASP, after a rough start in RPBE, 10 runs (96 to 111 atoms): 281 to 493 s each on 32 vCPUs (AMD EPYC, Intel Xeon).", "r²SCAN+rVV10 relaxation of a molecule in VASP, with the learned potential PET-MAD choosing the steps, 3 runs (15 atoms): 373 to 7,446 s each on 8 vCPUs (AMD EPYC).", "r²SCAN+rVV10 single point of a molecule in VASP, after a rough start in RPBE (15 atoms): 295 s on 8 vCPUs (AMD EPYC).", "r²SCAN+rVV10 search for saddles and their ends in VASP, with the learned potential PET-MAD choosing the steps (111 atoms): 2,714 s on 32 vCPUs (AMD EPYC).", "search for the lowest product with the learned potential PET-MAD and D3(BJ) (111 atoms): 312 s on 16 vCPUs (Intel Xeon).", "rev-vdW-DF2 single point in VASP, after a rough start in RPBE, 4 runs (96 to 111 atoms): 398 to 423 s each on 16 vCPUs (AMD EPYC, Intel Xeon).", "RPBE single point in VASP, after a rough start in RPBE, 4 runs (96 to 111 atoms): 319 to 351 s each on 16 vCPUs (AMD EPYC, Intel Xeon).", "HSE06-D3(BJ) single point in VASP, after a rough start in RPBE, 4 runs (96 to 111 atoms): 597 to 1,091 s each on 32 vCPUs (AMD EPYC).", "rev-vdW-DF2 single point of a molecule in VASP, after a rough start in RPBE (15 atoms): 184 s on 8 vCPUs (AMD EPYC).", "RPBE single point of a molecule in VASP, after a rough start in RPBE (15 atoms): 129 s on 8 vCPUs (AMD EPYC).", "HSE06-D3(BJ) single point of a molecule in VASP, after a rough start in RPBE (15 atoms): 168 s on 8 vCPUs (AMD EPYC).", "r²SCAN+rVV10 force constants by finite differences in VASP, 3 runs (96 to 111 atoms): 4,358 to 10,876 s each on 32 vCPUs (AMD EPYC, Intel Xeon).", "r²SCAN+rVV10 force constants by finite differences in VASP (15 atoms): 5,890 s on 8 vCPUs (Intel Xeon)."]}